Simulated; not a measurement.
{"formula": "BaAuSnGe2", "space_group": "I4mm", "property": "plasma frequency and Fermi velocity", "method": {"name": "r²SCAN", "program": "The DFT code and BoltzTraP2 26.3.1", "known_error": "In our tests on 28 metals, its plasma frequencies missed the measured ones by 13% in the median and were mostly too high, most of all in the magnets Fe and FeSn, at 1.7 and 2.6 times the measured."}, "notes": ["BoltzTraP2 interpolated the bands from 153 irreducible k-points. The sums over the Fermi surface are at 300 K, without spin–orbit coupling. The plasma frequency is Drude's, unscreened. All electrons are taken to have one mean free path λ, which isn't calculated. Correlations that make electrons heavier are left out."], "structure": {"cell": {"a": 4.828, "c": 10.641}, "sites": [["Ba", "2a", 0, 0, 0], ["Au", "2a", 0, 0, 0.3533], ["Sn", "2a", 0, 0, 0.6146], ["Ge", "4b", 0, 0.5, 0.2534]], "relaxed_in": "r²SCAN", "starting_structure": "a calculated one from the Open Quantum Materials Database"}, "values": {"plasma_frequency_eV": 4.84, "rms_fermi_velocity_1e5_m_per_s": 9.64, "resistivity_times_mean_free_path_1e-16_ohm_m2": 21.5, "lowest_plasma_frequency_eV": 2.71, "highest_plasma_frequency_eV": 5.61, "resistivity_times_mean_free_path_along_best_axis_1e-16_ohm_m2": 16.5, "resistivity_times_mean_free_path_along_worst_axis_1e-16_ohm_m2": 54.5}, "ground_state": {"method": "r²SCAN", "program": "dft", "energy_above_hull_meV_per_atom": 37, "magnetic_order": "none"}, "notes_on_the_results": {"notes": ["The plasma frequency is 5.61 eV in the ab plane and 2.71 along c, with a root mean square of 4.84. On their own k-mesh, these sums have 0.24 states per eV and atom at the Fermi level.", "The resistivity times λ is 16.5 × 10⁻¹⁶ Ω m² in the ab plane and 54.5 along c, with a harmonic mean of 21.5."]}, "run_times": {"this_property": ["r²SCAN single point with band energies, 3 runs (5 atoms, 400 k-points): from 17 s (bands at 66 k-points) to 41 s (bands at 320 k-points) on 4 vCPUs (AMD EPYC), summing to 84 s.", "BoltzTraP2, band interpolation and Boltzmann transport, 2 runs (5 atoms, 4 bands): 9 s (66 irreducible k-points) and 11 s (153 irreducible k-points) on 4 vCPUs (Intel Xeon).", "Together these used 6.9 vCPU-minutes."]}}